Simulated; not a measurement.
{"formula": "Ba2IrAu3Sn4", "space_group": "P-4m2", "property": "plasma frequency and Fermi velocity", "method": {"name": "r²SCAN", "program": "The DFT code and BoltzTraP2 26.3.1", "known_error": "In our tests on 28 metals, its plasma frequencies missed the measured ones by 13% in the median and were mostly too high, most of all in the magnets Fe and FeSn, at 1.7 and 2.6 times the measured."}, "notes": ["BoltzTraP2 interpolated the bands from 544 irreducible k-points. The sums over the Fermi surface are at 300 K, without spin–orbit coupling. The plasma frequency is Drude's, unscreened. All electrons are taken to have one mean free path λ, which isn't calculated. Correlations that make electrons heavier are left out."], "values": {"plasma_frequency_eV": 4.42, "rms_fermi_velocity_1e5_m_per_s": 6.07, "resistivity_times_mean_free_path_1e-16_ohm_m2": 16.4, "lowest_plasma_frequency_eV": 2.76, "highest_plasma_frequency_eV": 5.05, "resistivity_times_mean_free_path_along_best_axis_1e-16_ohm_m2": 12.3, "resistivity_times_mean_free_path_along_worst_axis_1e-16_ohm_m2": 49.4}, "structure": {"cell": {"a": 4.785, "c": 11.17}, "sites": [["Ba", "2g", 0, 0.5, 0.2426], ["Ir", "1a", 0, 0, 0], ["Au", "1b", 0.5, 0.5, 0], ["Au", "2g", 0, 0.5, 0.6357], ["Sn", "1c", 0.5, 0.5, 0.5], ["Sn", "1d", 0, 0, 0.5], ["Sn", "2g", 0, 0.5, 0.8853]], "relaxed_in": "r²SCAN", "starting_structure": "a calculated one from the Alexandria database"}, "ground_state": {"method": "r²SCAN", "program": "dft", "energy_above_hull_meV_per_atom": 56, "magnetic_order": "none"}, "notes_on_the_results": {"notes": ["The plasma frequency is 5.05 eV in the ab plane and 2.76 along c, with a root mean square of 4.42. On their own k-mesh, these sums have 0.52 states per eV and atom at the Fermi level.", "The resistivity times λ is 12.3 × 10⁻¹⁶ Ω m² in the ab plane and 49.4 along c, with a harmonic mean of 16.4."]}, "run_times": {"this_property": ["r²SCAN single point with band energies (10 atoms, 192 k-points, bands at 40 k-points): 45 s on 4 vCPUs (Intel Xeon).", "r²SCAN single point with band energies, 6 runs (10 atoms, 192 k-points): from 27 s (bands at 216 k-points) to 67 s (bands at 544 k-points) on 16 vCPUs (Intel Xeon), summing to 5.0 min.", "BoltzTraP2, band interpolation and Boltzmann transport, 4 runs (10 atoms, 6 bands): from 4 s (40 irreducible k-points) to 7 s (544 irreducible k-points) on 4 vCPUs (Intel Xeon), summing to 23 s.", "Together these used 85 vCPU-minutes."]}}